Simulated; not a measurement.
{"formula": "Rb2PbPuBr8", "space_group": "P2/m", "property": "magnetic ground state among collinear orders", "method": {"name": "r²SCAN+U (U = 1 eV on Pu)", "program": "dft", "known_error": "Our tests don't give its error for the magnetic order of a compound of Np or Pu, and it can choose the wrong order, or give one to a crystal that really has none."}, "notes": ["The moments are spins alone, and a site's is that within a sphere whose radius is about 0.4 of its atom's shortest bond.", "A label such as Br2 counts that element's sites, in the structure's order.", "The values with spin–orbit coupling rest on a further run, with no atom moved and the spins started along c. All the others leave it out. A small change in an actinide's spin doesn't show that the coupling matters little.", "The moments on plutonium are the spins alone, without the orbital moment, which opposes the spin and is usually as large or larger. The real moments on plutonium, and their order, may be quite different, or they may vanish. With five 5f electrons plutonium's real moment is about 1 μB at most, and with six it is zero, so a larger spin here doesn't mean a larger real moment.", "Without spin–orbit coupling, the gap in r²SCAN+U of a compound of Pb, Bi or Po can be far wider than the real one, as it is in PbTe and Bi₂Te₃."], "caution": "Some of these results are doubtful; see the notes after them.", "structure": {"cell": {"a": 6.848, "b": 9.041, "c": 8.023, "beta": 90.28}, "sites": [["Rb", "2i", 0, 0.2487, 0], ["Pb", "1g", 0.5, 0, 0.5], ["Pu", "1h", 0.5, 0.5, 0.5], ["Br", "2m", 0.2745, 0, 0.1914], ["Br", "2n", 0.2921, 0.5, 0.2067], ["Br", "4o", 0.257, 0.2761, 0.6193]], "relaxed_in": "r²SCAN+U (U = 1 eV on Pu)", "starting_structure": "a calculated one from the Alexandria database"}, "values": {"magnetic_order": "ferromagnetic", "kind_of_order_is_decided_in_this_method": false, "net_moment_μB_per_formula_unit": 4.0, "magnetisation_T": 0.094, "site_moments_μB": {"Pu": 4.05, "Br2": -0.04, "Br3": -0.04}, "with_spin_orbit": {"sizes_of_spin_moments_μB": {"Pu": 3.85}, "net_spin_moment_μB_per_formula_unit": 3.88}, "without_it_on_the_same_k_points": {"sizes_of_spin_moments_μB": {"Pu": 4.05}, "net_spin_moment_μB_per_formula_unit": 4.0}, "list_of_orders": [{"order": "spins opposed in none of the Pu–Pu pairs at 6.85 Å, all at 8.02 Å and all at 9.04 Å", "energy_meV_per_magnetic_atom": -0.2}, {"order": "spins opposed in none of the Pu–Pu pairs at 6.85 Å, none at 8.02 Å and all at 9.04 Å", "energy_meV_per_magnetic_atom": -0.2}, {"order": "spins opposed in all of the Pu–Pu pairs at 6.85 Å, all at 8.02 Å and all at 9.04 Å", "energy_meV_per_magnetic_atom": -0.1}, {"order": "spins opposed in all of the Pu–Pu pairs at 6.85 Å, none at 8.02 Å and all at 9.04 Å", "energy_meV_per_magnetic_atom": 0.0}, {"order": "parallel spins", "energy_meV_per_magnetic_atom": 0}]}, "ground_state": {"method": "r²SCAN+U", "program": "dft", "energy_above_hull_meV_per_atom": 81}, "notes_on_the_results": {"notes": ["By their coarse meshes of k-points, the list's energies can be several meV off.", "The lowest orders that were compared lie within 1 meV per magnetic atom of each other, so in this method the crystal would order only below about 10 K, if at all, unless other pairs of spins couple more strongly.", "The magnetic order is undecided, since the lowest states are too close to rank with confidence. One of them has opposed spins and no net moment, and the values are for another.", "No state is clearly lower than this one, of those found from eight collinear starts. The list's distances and energies, per Pu, are from rougher runs with fewer k-points, on the structure relaxed from parallel spins. With the full k-points, and relaxed only where that promised a gain, the best other state lies 0.2 meV per Pu lower. That is so slight that parallel spins are shown by convention. The list leaves out further states, from 0.0 up.", "The electrons with a U may settle in several states, and this is the lowest that a search found in this cell."]}}